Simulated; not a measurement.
{"formula": "Ti2CrNiIr2Al2", "space_group": "P-4m2", "property": "relaxed structure and formation energy", "method": {"name": "r²SCAN", "program": "dft", "known_error": "On magnetic metals in our tests, it missed measured formation enthalpies by 0.08 eV per atom and volumes by 2% on average. Its competing phases and elements may have used one too. Put on one zero, their energies agreed within 0.13 meV per atom in nine of ten, but about one magnetic run in fifty ended in another state."}, "notes": ["A learned potential took the relaxation's first steps, and DFT finished it. No distortion of lower symmetry was looked for, except any that an order of spins or orbitals brings, so the crystal may be unstable against one.", "The values with spin–orbit coupling rest on a further run, with no atom moved and the spins started along c. All the others leave it out.", "The hull is built from a list of measured and predicted phases of these elements, in the same method. Most of those were relaxed by a learned potential and then loosely by DFT, which in a few left the potential's cell as it was.", "In our tests the cohesive energies of 22 transition metals missed by 0.4 eV per atom on average, and a compound carries its elements' errors in proportion.", "The states at the Fermi level are averaged over about 0.1 eV.", "A label such as Ir1 counts that element's sites, in the structure's order.", "Our list of phases has no other structure of this formula, so none was compared.", "r²SCAN puts the magnetic metals Cr, Fe and Co too low in energy beside many of their compounds, so one that has been made can seem unstable, most of all where that element is among its competing phases. In our tests, the formation energies of CoSb, Co₂P, Zr₂Co, HfCo₂, FeGe, FeSi and Cr₃Si lay about 0.1 to 0.2 eV per atom above measured ones, but those of Pt's alloys with Cr or Fe (CrPt₃, FePt, FePt₃ and Fe₃Pt) lay about as far below.", "r²SCAN can give a metal moments that are too large, or that the real one lacks, and can choose the wrong order."], "structure": {"cell": {"a": 4.263, "c": 6.046}, "sites": [["Ti", "2g", 0, 0.5, 0.251], ["Cr", "1a", 0, 0, 0], ["Ni", "1c", 0.5, 0.5, 0.5], ["Ir", "1b", 0.5, 0.5, 0], ["Ir", "1d", 0, 0, 0.5], ["Al", "2g", 0, 0.5, 0.7436]], "relaxed_in": "r²SCAN", "before_relaxation": {"source": "a calculated one from the Open Quantum Materials Database", "space_group": "P-4m2", "cell": {"a": 4.274, "c": 6.045}, "sites": [["Ti", "2g", 0, 0.5, 0.2479], ["Cr", "1a", 0, 0, 0], ["Ni", "1c", 0.5, 0.5, 0.5], ["Ir", "1b", 0.5, 0.5, 0], ["Ir", "1d", 0, 0, 0.5], ["Al", "2g", 0, 0.5, 0.7478]]}}, "values": {"formation_energy_eV_per_atom": -0.807, "energy_above_hull_meV_per_atom": 0, "cohesive_energy_eV_per_atom": 5.67, "band_gap_eV": 0.0, "states_at_fermi_level_per_eV_per_atom": 0.49, "unenhanced_sommerfeld_coefficient_mJ_per_K2_per_mol_of_atoms": 1.16, "density_g_per_cm3": 9.75, "volume_Å3_per_atom": 13.73, "magnetic_order": "ferrimagnetic", "kind_of_order_is_decided_in_this_method": true, "net_moment_μB_per_formula_unit": 0.96, "formation_energy_with_spin_orbit_eV_per_atom": -0.801, "band_gap_with_spin_orbit_eV": 0.0, "states_at_fermi_level_with_spin_orbit_per_eV_per_atom": 0.5, "dimensions_of_bonding": 3, "is_polar": false, "nearest_neighbours_Å": {"Ir–Al": 2.59, "Ni–Al": 2.59, "Ti–Ir": 2.61, "Ti–Ni": 2.61, "Ti–Cr": 2.62}, "neighbours": {"Ti": "2 Ni at 2.61 Å, 4 Ir (2 at 2.61 and 2 at 2.62 Å), 2 Cr at 2.62 Å and 6 Al (1 at 2.98, 4 at 3.01 and 1 at 3.07 Å)", "Cr": "4 Ti at 2.62 Å, 4 Al at 2.64 Å and 6 Ir (4 at 3.01 and 2 at 3.02 Å)", "Ni": "4 Al at 2.59 Å, 4 Ti at 2.61 Å and 6 Ir (4 at 3.01 and 2 at 3.02 Å)", "Ir1": "4 Ti at 2.62 Å, 4 Al at 2.64 Å, 4 Cr at 3.01 Å and 2 Ni at 3.02 Å", "Ir2": "4 Al at 2.59 Å, 4 Ti at 2.61 Å, 4 Ni at 3.01 Å and 2 Cr at 3.02 Å", "Al": "2 Ni at 2.59 Å, 4 Ir (2 at 2.59 and 2 at 2.64 Å), 2 Cr at 2.64 Å and 6 Ti (1 at 2.98, 4 at 3.01 and 1 at 3.07 Å)"}, "lowest_mixture_of_other_formulas": [{"formula": "Ir2TiAl", "space_group": "I4/mmm", "share_of_atoms": 0.357, "formation_energy_eV_per_atom": -1.078, "structure_is_from": "OQMD"}, {"formula": "Ti13Ir8Al9", "space_group": "R3m", "share_of_atoms": 0.268, "formation_energy_eV_per_atom": -0.921, "structure_is_by_analogy": true}, {"formula": "Ni2TiAl", "space_group": "Fm-3m", "share_of_atoms": 0.179, "formation_energy_eV_per_atom": -0.636, "structure_is_from": "the Materials Project"}, {"formula": "Cr", "share_of_atoms": 0.125}, {"formula": "NiAl", "space_group": "Pm-3m", "share_of_atoms": 0.071, "formation_energy_eV_per_atom": -0.676, "structure_is_from": "the Materials Project"}], "energy_above_that_mixture_meV_per_atom": -13}, "notes_on_the_results": {"notes": ["The formation energy is relative to ω-Ti (lower in r²SCAN than its usual form), antiferromagnetic bcc Cr, ferromagnetic fcc Ni, fcc Ir and fcc Al."]}, "run_times": {"relaxation_and_ground_state": ["The learned potential PET-OMat, first guess at the structure, which DFT may not use (8 atoms): 15 s on 4 vCPUs (Intel Xeon).", "r²SCAN single point, 2 runs (8 atoms, spin-polarised): 35 s (96 k-points) and 53 s (392 k-points, light settings) on 4 vCPUs (AMD EPYC).", "r²SCAN relaxation, 4 runs (spin-polarised): from 20 s (8 atoms, 360 k-points, 5 steps) to 2.1 min (32 atoms, 98 k-points, 6 steps) on 16 vCPUs (AMD EPYC), summing to 3.5 min.", "r²SCAN single point, 9 runs: from 12 s (8 atoms, 392 k-points, light settings) to 42 s (8 atoms, 768 k-points, spin-polarised) on 4 vCPUs (AMD EPYC), summing to 4.2 min.", "r²SCAN single point, 5 runs (spin-polarised): from 22 s (16 atoms, 256 k-points, light settings) to 1.8 min (32 atoms, 196 k-points) on 16 vCPUs (AMD EPYC), summing to 3.7 min.", "r²SCAN single point with band energies (8 atoms, 768 k-points, bands at 193 k-points, spin-polarised): 22 s on 16 vCPUs (AMD EPYC).", "r²SCAN single point with density of states (8 atoms, 245 k-points, 1,960-point k-mesh for the density of states, spin-polarised): 12 s on 16 vCPUs (AMD EPYC).", "r²SCAN+SOC single point with density of states (8 atoms, 245 k-points, 1,960-point k-mesh for the density of states): 83 s on 16 vCPUs (AMD EPYC).", "Together these used 2.8 vCPU-hours."]}}